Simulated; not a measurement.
{"property": "capture of carriers at a defect's level", "host": "wurtzite AlN", "formula": "AlN", "space_group": "P6_3mc", "defect": "S on a site of N next to Zr on a site of Al", "symbol": "S_N–Zr_Al", "level": "(0/-1)", "series": ["Capture at the levels of S_N–Zr_Al in wurtzite AlN", "Capture at the (0/-1) level of S_N in wurtzite AlN, alone and with a neighbouring defect", "Capture at the (0/-1) level of Zr_Al in wurtzite AlN, alone and with a neighbouring defect"], "method": "Every value is calculated by DFT, and not measured, in our plane-wave PAW DFT code. Each is under its method's name: the screened hybrid HSE06; DD-r²SCAN, which is r²SCAN with a share of 1/ε∞ = 0.236 of unscreened exact exchange; the middle-range hybrid HISS; or plain r²SCAN, whose gap is too narrow. The cell has 160 sites, on r²SCAN's lattice, with one mean-value k-point and smooth cutoffs centred on 480 eV (HSE06 and HISS) and 510 eV (DD-r²SCAN and r²SCAN). Each charge's start came from a search of many sites, shapes and spins in r²SCAN and HSE06, on an earlier build. HSE06 relaxed those starts. To find two states that a downhill path joins, one charge's structure is then given the other charge and relaxed. Each method relaxed both states at those spins, and followed each along the line through the minima, with closed shells kept unpolarised. Lower electronic states were searched for at both minima's structures, and not at the other points. The points take a looser SCF tolerance than the default, which moved a test's energy by under 0.2 meV. Where the carrier leaves its orbital on the defect, the difference of the two curves is extended as a straight line. Levels have Kumagai and Oba's correction (Phys. Rev. B 89, 195205), and count from that method's own band edges. The ions beyond the cell are added, as a second vibration that a point charge displaces, to the relaxation energies, Huang–Rhys factors, light, barriers and cross-sections. Cross-sections follow Alkauskas, Yan and Van de Walle (Phys. Rev. B 90, 075202), on each method's anharmonic curves. All take HSE06's electron–phonon coupling with the bands within 26 meV of the edge, uncorrected for the cell's charge, and a point charge's Sommerfeld factor at HSE06's harmonic mean mass. That analysis is by our own code. There is no spin–orbit coupling, dispersion term, vibrational entropy or narrowing of the gap by vibrations.", "lab_check": {"result": "This kind missed most of the marks that were set before it was compared with measurements. Only its levels passed. The figures are HSE06's, mostly for Si, Ge and GaN, and no gate oxide or silicon nitride was checked.", "levels": "Passed in HSE06 and DD-r²SCAN, and missed in the other two. 55 of 57 were found, and missed by 0.13 eV on average (10% of the gap), and by up to 0.67. DD-r²SCAN's missed by 0.13, HISS's by 0.18 and r²SCAN's by 0.28. Differences within a host missed by 0.14 eV, which is 90% of their mean size, though those over 0.2 eV had the right sign in 93% of pairs. The only three in oxides (Ga₂O₃ and ZnO) were all about 0.4 eV too shallow (34 to 71% of their depth). HSE06's gaps of GaN and AlN are 8% too narrow, and the other hybrids' 5 to 16% too wide. Oxides' gaps may be further off.", "relaxation_energies": "Missed. 20 were too large by 0.17 eV on average (53% of the measured mean), as an offset and not a factor, and the other hybrids' were larger still. In GaN about 0.07 eV of that comes from how the measured ones are defined. Changes within a host were good to 28%, and those over 0.1 eV had the right sign in 96% of pairs. Ten phonon energies were 37% too low, largely as they leave out the ions beyond the cell.", "light": "Missed. All 16 energies were too low, by 0.45 eV on average (17%; DD-r²SCAN's missed by 12% and HISS's by 11%) and by up to 1.3 in ZnO, though changes over 0.2 eV within a host all had the right sign. Ten widths in GaN were within 11% on average, but their order was unreliable.", "cross_sections": "Missed badly. 30 of 44 got a value. The 16 that release under three times their relaxation energy were off by a median factor of 10, and by up to 10⁵. The other 14 were off by a median factor of about 6,000, and by up to 10¹⁰ or more, nearly all too low, as were all 7 at attractive centres.", "barriers": "Missed. The cross-sections' own had a value for only 11, which missed by 0.02 eV on average, or as much as their size. Of the 16 classical barriers on the curves, 8 were under 0.1 eV, and the rest were 0.12 to 2.3 eV. So a high barrier or a small cross-section here doesn't show that the real capture is slow."}, "known_error": "A random sample, of 69 levels of 25 defects, was repeated in HSE06 in a cell about twice as large, at one k-point. In gaps over 2 eV the levels moved by 0.3% of the gap on average, the relaxation energies by 1.5% of their mean and the barriers by 5% of theirs. In narrower gaps those were 1.3%, 7% and 27%, the last mostly in a few cases. Cross-sections typically moved under twofold, but at worst by over 10⁵ (in Ge). By the later, fuller set of those repeats, about one in nine distances between the minima, and one in seven Huang–Rhys factors, moved by 10% or more. Searching 26 crossings in all coordinates changed their barriers by about 20% of their mean, and lowered 5 by over 0.1 eV. In a small cell, VASP's HSE06 repeated 172 sums of the two relaxation energies to 0.3% of their mean in the wider gaps, and to 0.5% in the narrower. In one more it ended in another electronic state, and was 55% higher. A barrier that rests on an extended curve is rough. Searching 61 defects again, with three times the random moves, found a lower state at 7 of their 183 stable charges (4%).", "definitions": "Q is the mass-weighted distance along the straight line from the higher charge's minimum (x = 0) to the lower's (x = 1). A charge's relaxation energy is its energy at the other's structure above its own minimum. Its phonon energy is from the cell's curvature along Q about that minimum, and its Huang–Rhys factor counts the phonons in its relaxation. A barrier on the curves is the least classical energy at which the two states meet, with the carrier at its band's edge. Tunnelling or a crossing off the line can make a real activation energy far lower, and a repulsive centre's field adds to it. Marcus's is (released − λ)²/4λ, for the mean relaxation energy λ, where the two are within twofold. A capture is inverted if it releases more than the final charge's relaxation energy. Light's energies are vertical ones, between the level and that band's edge. They're given where they lie in the gap and both charges keep the carrier on the defect, and don't show that it glows. A width is at half height, for a Gaussian. It takes one vibration along the line for all those in the cell, and so is narrower than they would give wherever soft and stiff ones both take part. A cross-section is for direct capture by many phonons alone, into one final structure, and is the coefficient over √(3kT/m), with the density-of-states mass. It leaves out capture through excited or hydrogen-like states, other vibrations, Auger capture and light, so a real one can be far larger. The carrier is taken to be in its band, though many oxides trap holes by themselves. A host's atom between the sites, with an empty site beside it, has sometimes just swung aside by about 1 Å, with its bonds whole. A small v is a vacancy.", "notes_with_values_in_HSE06_unless_they_name_another_method": ["Some of these results are doubtful; see the notes after them."], "band_gap_eV": {"HSE06": 5.59, "DD-r²SCAN": 6.65, "HISS": 6.62, "r²SCAN": 4.91}, "level_above_valence_band_eV": {"HSE06": 5.53, "DD-r²SCAN": 6.17, "HISS": 6.23, "r²SCAN": 4.93}, "distance_between_the_minima_u½Å": {"HSE06": 1.19, "DD-r²SCAN": 1.53, "HISS": 1.29, "r²SCAN": 1.4}, "longest_move_of_an_atom_Å": {"HSE06": 0.08, "DD-r²SCAN": 0.12, "HISS": 0.1, "r²SCAN": 0.1}, "part_of_each_relaxation_energy_from_ions_beyond_the_cell_eV": 0.2, "states": [{"charge": 0, "net_spin_μB": 2, "structure_in_HSE06": "One S lies on a 4-fold site of N, with 3 Al at 2.19 Å and 1 Zr at 2.43 Å. One Zr lies 0.57 Å from a 4-fold site of Al, with 4 N at 2.12 to 2.46 Å and 1 S at 2.43 Å. Those two atoms are 2.43 Å apart.", "relaxation_energy_eV": {"HSE06": 0.51, "DD-r²SCAN": 0.65, "HISS": 0.57, "r²SCAN": 0.58}, "phonon_energy_meV": {"HSE06": 43, "DD-r²SCAN": 40, "HISS": 43, "r²SCAN": 41}, "Huang_Rhys_factor": {"HSE06": 9.0, "DD-r²SCAN": 13.0, "HISS": 10.0, "r²SCAN": 11.0}}, {"charge": -1, "net_spin_μB": 1, "structure_in_HSE06": "One S lies on a 4-fold site of N, with 3 Al at 2.18 to 2.19 Å and 1 Zr at 2.42 Å. One Zr lies 0.61 Å from a 4-fold site of Al, with 4 N at 2.14 to 2.50 Å, 1 S at 2.42 Å and 3 Al at 2.68 to 2.73 Å. Those two atoms are 2.42 Å apart.", "relaxation_energy_eV": {"HSE06": 0.47, "DD-r²SCAN": 0.55, "HISS": 0.51, "r²SCAN": 0.5}, "phonon_energy_meV": {"HSE06": 41, "DD-r²SCAN": 38, "HISS": 41, "r²SCAN": 38}, "Huang_Rhys_factor": {"HSE06": 8.4, "DD-r²SCAN": 11.0, "HISS": 9.4, "r²SCAN": 9.5}}], "electron_capture": {"reaction": "S_N–Zr_Al(0) + e⁻ → S_N–Zr_Al(-1)", "centre": "neutral", "energy_released_eV": {"HSE06": 0.07, "DD-r²SCAN": 0.48, "HISS": 0.39, "r²SCAN": -0.03}, "barrier_on_the_curves_eV": {"HSE06": 0.09, "DD-r²SCAN": 0.0, "HISS": 0.01}, "Marcus's_barrier_eV": {"HSE06": 0.09, "DD-r²SCAN": 0.01, "HISS": 0.01, "r²SCAN": 0.15}, "absorbed_light_that_frees_the_carrier_eV": {"HSE06": 0.58, "DD-r²SCAN": 1.13, "HISS": 0.96, "r²SCAN": 0.55}, "doubts_on_the_cross_section": "With the coupling at S_N–Zr_Al(0) instead, HSE06 gives 6.3e-19 cm².", "direct_multiphonon_cross_section_at_300_K_cm²": {"HSE06": 4.4e-21, "DD-r²SCAN": 2e-19, "HISS": 1.2e-19, "r²SCAN": 4e-22}, "its_range_among_the_hybrids_in_decades": 1.7, "in_HSE06": {"coupling_eV_per_u½Å": 0.0003, "coupling_taken_at": "S_N–Zr_Al(-1)", "Sommerfeld_factor_at_300_K": 1.0, "coefficient_at_300_K_cm³_per_s": 9.5e-14, "cross_section_cm²": {"150 K": 3.5e-21, "450 K": 5.7e-21}, "its_activation_energy_near_300_K_eV": 0.02}}, "hole_capture": {"reaction": "S_N–Zr_Al(-1) + h⁺ → S_N–Zr_Al(0)", "centre": "attractive", "energy_released_eV": {"HSE06": 5.53, "DD-r²SCAN": 6.17, "HISS": 6.23, "r²SCAN": 4.93}, "barrier_on_the_curves_eV": {"HSE06": "over 2.5", "DD-r²SCAN": "over 2.5", "HISS": "over 2.5", "r²SCAN": "over 2.5"}, "Marcus's_barrier_eV": {"HSE06": "over 2.5", "DD-r²SCAN": "over 2.5", "HISS": "over 2.5", "r²SCAN": "over 2.5"}, "emitted_light_eV": {"HSE06": 5.02, "DD-r²SCAN": 5.52, "HISS": 5.66, "r²SCAN": 4.35}, "its_width_at_0_K_eV": {"HSE06": 0.45, "DD-r²SCAN": 0.48, "HISS": 0.47, "r²SCAN": 0.46}, "doubts_on_the_cross_section": "In HSE06 the capture releases over three times its relaxation energy, where one vibration gives far too little, and other routes usually take over. An attractive centre often captures much faster through its hydrogen-like states.", "direct_multiphonon_cross_section_at_300_K_cm²": {"HSE06": "under 1e-24", "DD-r²SCAN": "under 1e-24", "HISS": "under 1e-24", "r²SCAN": "under 1e-24"}, "in_HSE06": {"coupling_eV_per_u½Å": 0.0057, "coupling_taken_at": "S_N–Zr_Al(0)", "Sommerfeld_factor_at_300_K": 16.0}}, "agreement_between_methods": {"the_level_lies": {"in the gap's upper half": "HSE06, DD-r²SCAN and HISS", "outside the gap": "r²SCAN"}, "the_lower_barrier_on_the_curves_is": {"the electron's": "HSE06, DD-r²SCAN, HISS and r²SCAN"}, "the_electron's_capture_is": {"not inverted": "HSE06, DD-r²SCAN, HISS and r²SCAN"}, "the_hole's_capture_is": {"inverted": "HSE06, DD-r²SCAN, HISS and r²SCAN"}, "range_of_λ_among_the_hybrids_as_percent_of_its_mean": 20}, "atoms_in_HSE06": {"orbital_that_takes_the_carrier": "By Löwdin's projections at x = 0.5 and one k-point, which can make like atoms differ, it has 59% on Zr1 (mostly d), and 4% on the half of the atoms that is furthest from the defect.", "bonds_and_near_distances_that_change_most_Å_from_0_to_-1": ["N1–Zr1 2.121 → 2.199", "N4–Al8 1.921 → 1.871", "N4–Zr1 2.461 → 2.497", "N6–Al5 1.870 → 1.893", "Al4–N5 1.869 → 1.892", "Al7–N2 1.835 → 1.812"], "columns": "atom | place at x = 0, in Å from the defect's middle | move to x = 1, in Å | moments at x = 0 and 1, in μB | Bader charges likewise", "nearest_atoms": ["S1 | 0.00 0.00 1.21 | 0.01 0.00 -0.05 | 0.14 0.06 | -1.75 -1.82", "Zr1 | 0.00 0.00 -1.21 | 0.06 -0.04 -0.04 | 1.00 0.47 | 1.62 1.31", "N1 | -1.82 1.07 -1.36 | 0.00 0.01 0.02 | 0.05 0.01 | -2.38 -2.42", "N2 | 1.83 1.06 -1.36 | 0.03 0.05 -0.01 | 0.05 0.04 | -2.38 -2.42", "N3 | 0.00 -2.12 -1.36 | -0.02 -0.05 -0.01 | 0.05 0.04 | -2.38 -2.42", "Al1 | 1.78 1.04 1.94 | -0.02 -0.01 0.00 | 0.03 0.01 | 2.46 2.46", "Al2 | -1.78 1.04 1.95 | 0.02 -0.01 -0.01 | 0.03 0.01 | 2.46 2.45", "Al3 | 0.00 -2.06 1.94 | 0.00 0.02 0.00 | 0.03 0.01 | 2.46 2.46", "N4 | 0.00 0.01 -3.67 | -0.01 0.01 -0.07 | 0.05 0.03 | -2.50 -2.56", "Al4 | 0.00 -1.90 -3.22 | 0.01 0.03 0.01 | 0.06 0.04 | 2.47 2.46", "Al5 | 1.65 0.96 -3.22 | -0.02 -0.03 0.01 | 0.05 0.04 | 2.48 2.46", "Al6 | -1.65 0.96 -3.22 | 0.04 -0.02 0.04 | 0.05 0.04 | 2.47 2.47", "Al7 | 1.60 2.74 -0.64 | 0.00 0.01 0.01 | 0.03 0.02 | 2.48 2.48", "N5 | -1.59 -2.72 -3.77 | 0.00 0.00 -0.01 | 0.01 0.00 | -2.49 -2.49", "N6 | 1.56 2.74 -3.77 | 0.00 -0.01 -0.01 | 0.01 0.00 | -2.49 -2.49", "Al8 | 0.00 0.01 -5.59 | 0.00 0.00 -0.02 | 0.01 0.01 | 2.48 2.48"]}, "curves_in_HSE06": {"columns": "x | Q in u½Å | the cell's energy in eV above its own minimum, of S_N–Zr_Al(0) | of S_N–Zr_Al(-1). Brackets mark a point that the curve leaves out, as one charge's electrons are changing their state there or before it, and a dash one that wasn't obtained.", "points": ["-2.93 | -3.48 | 2.587 | –", "-2.14 | -2.54 | 1.395 | –", "-1.39 | -1.66 | 0.598 | –", "-0.67 | -0.80 | 0.139 | (0.630)", "0.00 | 0.00 | 0.000 | 0.272", "0.25 | 0.30 | 0.019 | 0.154", "0.50 | 0.59 | 0.078 | 0.069", "0.75 | 0.89 | 0.175 | 0.017", "1.00 | 1.19 | 0.311 | 0.000", "1.71 | 2.03 | 0.913 | 0.145", "2.44 | 2.90 | 1.868 | 0.608", "3.17 | 3.77 | 3.170 | 1.408", "3.92 | 4.66 | 4.886 | 2.608"]}, "host_crystal": {"primitive_cell_Å": ["3.1071 0.0000 0.0000", "-1.5536 2.6908 0.0000", "0.0000 0.0000 4.9789"], "supercell_matrix": [[-4, 0, 0], [1, -2, 2], [2, 5, 0]], "nearest_image_Å": 12.4, "means_over_directions_in_r²SCAN": {"optical_permittivity": 4.24, "static_permittivity": 8.23, "mean_longitudinal_optical_phonon_meV": 113}, "masses_of_one_band_and_valley_in_HSE06": {"electron": {"density_of_states": 0.3, "harmonic_mean": 0.3}, "hole": {"density_of_states": 1.6, "harmonic_mean": 0.64}}}, "notes_on_the_results": {"notes_with_values_in_HSE06_unless_they_name_another_method": ["In r²SCAN the level lies outside the gap, so one of the two charges would give up its carrier to a band."]}, "run_times": ["HSE06 relaxation and search for lower electronic states in our DFT code, 3 runs (160 atoms): 25 to 47 s each on one H100.", "HSE06 in our DFT code: both charges' relaxations, the points of both curves, and the searches for lower electronic states (160 atoms): 198 s on one H100.", "HSE06 relaxation of the perfect supercell, and band edges in the primitive cell, in our DFT code (160 atoms): 16 s on one H200.", "HSE06 electron–phonon couplings with the band edges in our DFT code (160 atoms): 122 s on one H100.", "DD-r²SCAN in our DFT code: both charges' relaxations, the points of both curves, and the searches for lower electronic states (160 atoms): 237 s on one H100.", "DD-r²SCAN relaxation of the perfect supercell, and band edges in the primitive cell, in our DFT code (160 atoms): 17 s on one H200.", "HISS in our DFT code: both charges' relaxations, the points of both curves, and the searches for lower electronic states (160 atoms): 252 s on one H100.", "HISS relaxation of the perfect supercell, and band edges in the primitive cell, in our DFT code (160 atoms): 34 s on one H200.", "r²SCAN in our DFT code: both charges' relaxations, the points of both curves, and the searches for lower electronic states (160 atoms): 743 s on 32 vCPUs (AMD EPYC 9755).", "r²SCAN relaxation of the perfect supercell, and band edges in the primitive cell, in our DFT code (160 atoms): 12 s on one H200."]}